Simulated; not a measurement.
{"formula": "Hf5TaC6", "space_group": "C2/m", "property": "vacancy", "of": {"defect": "Hf vacancy", "site": ["Hf", "2a", 0, 0, 0], "charge": 0}, "method": {"name": "r²SCAN supercell, relaxed in a fixed cell", "program": "dft", "known_error": "In 25 pure metals the vacancy's energy was 0.3 eV from the measured one on average and up to 1.1 eV off; no alloy or metallic compound was checked, and of magnetic compounds only two oxides, whose O vacancies were 0.3 and 0.9 eV too high."}, "notes": ["It is in a supercell of 72 atoms that repeats every 9.8 Å.", "In the compound the chemical potential of Hf is at most its element's, and wherever it is lower, the vacancy costs less by as much.", "An element's sites are numbered in the order in which the structure lists them.", "The values leave out spin–orbit coupling."], "values": {"formation_energy_with_its_atom_put_in_its_element_eV": 8.12, "the_same_with_no_atom_moved_eV": 9.06, "may_be_far_lower_in_a_larger_supercell": true, "element_as": "hcp Hf (space group P6_3/mmc)", "change_of_net_moment_muB": 0.0}, "structure": {"cell": {"a": 5.642, "b": 9.77, "c": 5.64, "beta": 109.48}, "sites": [["Hf", "2a", 0, 0, 0], ["Hf", "4g", 0, 0.333, 0], ["Hf", "4h", 0, 0.1665, 0.5], ["Ta", "2d", 0, 0.5, 0.5], ["C", "4i", 0.2545, 0, 0.7464], ["C", "8j", 0.2459, 0.3361, 0.7461]], "relaxed_in": "r²SCAN", "starting_structure": "a calculated one from the Alexandria database"}, "ground_state": {"method": "r²SCAN", "program": "dft", "energy_above_hull_meV_per_atom": 0, "magnetic_order": "none"}, "notes_on_the_results": {"notes": ["Of the sites that DFT relaxed, the cheapest is Hf1. The energy with no atom moved is rough, since it adds the gain by relaxing as found on the relaxation's coarser k-points.", "Relaxing moves the nearest atoms: 6 C by 0.10 Å outwards on average.", "The final run's finer k-points lowered the vacancy's energy by 0.10 eV, which is included. A learned potential (PET-OMat) gave DFT its first guesses, and found no other low minimum by pushing the atoms around this vacancy. 12 further starting structures for DFT had two opposite C inside the vacancy as a dimer, which published calculations find lowest in rock-salt carbides of Ti, Zr, Hf and V, though not of Nb or Ta (Smirnova et al., arXiv:2310.04841). Those gave no lower form. In our tests on two such carbides, the dimer fell by 1.6 and 1.9 eV against the symmetric vacancy between supercells of 64 and 216 atoms. So a lone vacancy may cost less than it does here, and dimers in unlike supercells can't be compared closely. Also relaxed: Hf2 from its first guess, at the same energy (its largest move is C's 0.13 Å); Hf3 from its first guess, 0.23 eV higher (its largest move is C's 0.09 Å); Hf1 from a starting structure with a dimer, 1.84 eV higher (its largest move is C's 2.46 Å and its shortest new contact is C–C at 1.53 Å); Hf1 from a starting structure with a dimer, 1.87 eV higher; Hf3 from a starting structure with a dimer, 1.98 eV higher; Hf3 from a starting structure with a dimer, 2.06 eV higher; Hf2 from a starting structure with a dimer, 2.08 eV higher; Hf2 from a starting structure with a dimer, 2.33 eV higher; Hf1 from a starting structure with a dimer, 2.36 eV higher; Hf2 from a starting structure with a dimer, 2.40 eV higher. Part of that comparison is only on the relaxation's coarser k-points."]}, "run_times": {"this_property": ["The learned potential PET-OMat, relaxations of a supercell with a vacancy (71 atoms, 3 defect positions): 81 s on 16 vCPUs (AMD EPYC).", "r²SCAN relaxation in a fixed cell, 15 runs (71 atoms, 3×3×3 k-mesh): from 36 s to 3.9 min (both of those: 6 steps) on 16 vCPUs, summing to 24 min.", "r²SCAN relaxation in a fixed cell (72 atoms, 3×3×3 k-mesh, 4 steps): 5 s on one H100 GPU.", "r²SCAN single point, 10 runs (71 atoms, 3×3×3 k-mesh): from 99 s to 9.8 min (spin-polarised) on 4 vCPUs, summing to 61 min.", "r²SCAN single point, 21 runs (71 atoms): from 37 s to 7.6 min (both of those: 3×3×3 k-mesh, spin-polarised) on 16 vCPUs, summing to 42 min.", "r²SCAN single point, 4 runs (71 atoms, 3×3×3 k-mesh): from 5 s to 6 s (spin-polarised) on one H100 GPU, summing to 23 s.", "r²SCAN single point, 2 runs (12 atoms): 11 s (162 k-points) and 3.1 min (1,080 k-points) on 4 vCPUs (AMD EPYC).", "Together these used 22 vCPU-hours and 27 s of an H100.", "Its runs, timed or not, include those on the perfect crystal, but not any shared ones behind its element's energy."]}}